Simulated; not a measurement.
{"formula": "SrGa2O4", "space_group": "P2_1/c", "property": "point defect", "of": {"defect": "interstitial O"}, "method": {"name": "HSE06 supercell at one k-point, with the atoms held where r²SCAN left them after a search in PBEsol, and corrected for its size", "program": "VASP 6.6.1, with our DFT code for the band gap and the permittivities, and pydefect 0.10.1 for the correction", "known_error": "This sort of defect wasn't checked systematically, but donors' levels deeper than 0.1 eV were 0.3 eV from measured ones on average, and anion vacancies' 0.5 eV."}, "notes": ["Charges from +2 to −2 were calculated, in a supercell of 112 atoms whose images lie 12.3 Å apart. There, at one mean-value k-point, away from Γ, VASP relaxed 16 defect structures with PBEsol, and then, with r²SCAN, the best at each charge that the defect held. A relaxation stops, often at its first step in the second functional, once it is predicted to gain under 4 meV more in the first or 8 meV in the second, and that gain is counted. One that runs out of steps may have up to 50 meV left. The size correction (after Kumagai and Oba) uses a static permittivity of 8.4 to 11.0 by axis.", "Each charge's spin was chosen at a k-point that splits degenerate levels, and in PBEsol unless another came close there, so a higher one may be the true one. Only its likeliest places were calculated, so a lower one may have been missed. Only the nearest neighbours are listed, so longer bonds may be left out.", "The remaining notes are on the crystal's structure and ground state.", "The gap in r²SCAN is typically 20 to 30% too narrow, by our tests."], "caution": "Some of these results are doubtful; see the notes after them.", "structure": {"cell": {"a": 8.387, "b": 8.99, "c": 10.687, "beta": 93.98}, "sites": [["Sr", "4e", 0.0041, 0.2119, 0.3692], ["Sr", "4e", 0.4639, 0.7374, 0.151], ["Ga", "4e", 0.1777, 0.0559, 0.1402], ["Ga", "4e", 0.2201, 0.5645, 0.3697], ["Ga", "4e", 0.2945, 0.1078, 0.6206], ["Ga", "4e", 0.3043, 0.5948, 0.8901], ["O", "4e", 0.0212, 0.0114, 0.8203], ["O", "4e", 0.1524, 0.2439, 0.076], ["O", "4e", 0.2173, 0.5647, 0.0419], ["O", "4e", 0.2261, 0.7495, 0.2926], ["O", "4e", 0.2594, 0.5859, 0.5395], ["O", "4e", 0.2829, 0.0792, 0.2983], ["O", "4e", 0.3516, 0.0585, 0.7859], ["O", "4e", 0.4903, 0.161, 0.5669]], "relaxed_in": "r²SCAN", "starting_structure": "a calculated one from the Materials Project"}, "values": {"host_band_gap_eV": 4.93, "stable_charges": [2, 1, 0, -2], "transition_levels": [{"charges": "+2/+1", "above_valence_band_eV": 0.03, "below_conduction_band_eV": 4.9}, {"charges": "+1/0", "above_valence_band_eV": 1.49, "below_conduction_band_eV": 3.44}, {"charges": "0/-2", "above_valence_band_eV": 3.22, "below_conduction_band_eV": 1.71}]}, "ground_state": {"method": "r²SCAN", "program": "our DFT code", "energy_above_hull_meV_per_atom": 0, "magnetic_order": "none"}, "notes_on_the_results": {"notes": ["VASP then ran HSE06 on five of the defect's structures and on the perfect cell, with the atoms held. Those are the states that were stable in r²SCAN or might become so, and the hybrid hasn't tested any other charge. The valence-band top is the perfect cell's highest level, moved by r²SCAN's step from its k-point to the true top, and the gap of 4.9 eV is HSE06's by our DFT code.", "As the Fermi level rises through the gap, the defect's charge goes from +2 to +1, then 0, then −2. (+2/+1) lies 0.03 eV above the valence-band top and 4.90 eV below the conduction-band bottom. (+1/0) lies 1.49 eV above the valence-band top and 3.44 eV below the conduction-band bottom. (0/−2) lies 3.22 eV above the valence-band top and 1.71 eV below the conduction-band bottom. It takes more than one electron at once (negative U), and there the charge −1 lies 0.18 eV higher.", "Counting from the valence-band top, the study from r²SCAN's energies, in the same gap, has (+1/0) at 1.41 eV; (0/−1) at 2.99 eV; (−1/−2) at 3.05 eV.", "At a charge of −2, it has 4 Ga at 1.97 to 2.51 Å and 2 Sr at 2.56 to 2.68 Å, and 2 O atoms have moved 0.7 to 0.9 Å away from it. At a charge of 0, it has 1 O at 1.54 Å. At a charge of +1, with one unpaired electron and 95% of the atoms' spin on two O, it has 1 O at 1.36 Å. At a charge of +2, it has 2 O at 1.45 to 1.49 Å, and 3 O atoms have moved 0.6 to 0.8 Å off their sites.", "At a charge of +2, HSE06 leaves a force of 1.5 eV/Å, net of any in the perfect cell, on an atom, so that state might gain up to some tenths of an eV by relaxing.", "That near the valence-band top, and at so high a charge, (+2/+1) may not lie in the gap at all, given the error of the correction for the cell's size.", "In the study in r²SCAN, the last hole at a charge of +2 is bound hardly more deeply, if at all, than one that traps itself in the perfect crystal, which gains 1.20 eV with its self-interaction avoided. So it may belong or pass to the host, and that charge may not be stable. HSE06 often makes so wide a gap too narrow, by a few tenths of an eV or, in the widest, by over 2 eV, so levels may lie further from one edge or both than is given, and one just inside the true gap may be missed."]}, "run_times": {"this_property": ["Our DFT code, r²SCAN single point (56 atoms, 12 k-points): 14 s on 16 vCPUs (AMD EPYC).", "Our DFT code, HSE06 single point (56 atoms, 8 k-points): 3.0 min on 32 vCPUs (AMD EPYC).", "Our DFT code, r²SCAN single point with band energies (56 atoms, 30 k-points, bands at 4 k-points): 21 s on 16 vCPUs (AMD EPYC).", "Our DFT code, r²SCAN DFPT Γ-point phonons, permittivity and Born charges with their ground state (56 atoms, 12 k-points, further k-points of its own for the field's response): 7.0 min on 16 vCPUs (AMD EPYC).", "pydefect, finite-size charge corrections, 19 runs: 2 to 3 s each on 4 vCPUs (AMD EPYC), summing to 47 s.", "Its runs, timed or not, include those on the perfect crystal, and the semilocal search for the defect's structures."]}}